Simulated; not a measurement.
{"material": "amorphous SiO₂/largely crystalline HfO₂ with an oxide layer of 50% Ba and 50% In", "family": "dipole layers between amorphous silica and largely crystalline hafnia", "design": {"dopant": "In", "codopant": "Ba", "share": 50}, "added_cations_1e14_per_cm2": {"Ba": 3.63, "In": 3.63}, "method": "Learned potentials made this structure. NEP89 quenched the two films, and PET-MAD relaxed them, and then, with every mass set to 25 u, melted the middle of the stack at 5000 K, held it at 3200 K for 4.5 ps, cooled it to 1400 K in 9 ps and then to 100 K, and relaxed it. r²SCAN at 500 eV (PAW, Γ point, dipole correction) then relaxed it for up to 12 steps, towards 0.12 eV/Å. Atoms tagged 0 stayed where the potentials put them, and those tagged 2 moved as one body. The undoped stacks' and crystalline oxides' values were calculated beforehand in the DFT code, with the same PAW files. A threshold shift is the vacuum step of a blank, which is the same stack with a layer of HfO₂, less this stack's.", "check_against_measurements": "This method missed its check: for six elements, differences between mean shifts were 0.32 V off, where 0.25 was allowed and predicting no change gives 0.44. That supports a large change's direction, and not its size. The other quantities are unchecked. No measured shift was compared for Ba. No measured shift was compared for In.", "limits": "There is no silicon channel, gate metal or fixed charge, and the layer was put at the interface by hand. The potentials have no explicit long-range electrostatics. PET-MAD's energies favour large dipoles more than r²SCAN's do, so it probably exaggerates differences between layers. The slab's free faces can set its gap. The melt's height is fixed by an assumed volume for each oxide, which the added thickness mostly repeats.", "note": "This is one small glass. Its step scatters from glass to glass by 0.6 to 1.2 V, depending on the layer, so only the mean of many is a prediction. A state's shares are as the DFT code divides it among the atoms, and another division would give other shares.", "zero_of_the_shifts": "The blank only adds HfO₂ to HfO₂, which should shift nothing, yet its vacuum step lies 0.26 ± 0.05 V from that of the stack with no layer, for an unknown cause. So the zero of these shifts is unsure by about that much, and those from the blank were mostly more negative than the measured ones.", "threshold_shift_of_all_cells_V": {"mean": -0.942, "standard_error": 0.076, "cells": 127, "mean_from_the_stack_with_no_layer": -0.672}, "r2SCAN": {"vacuum_step_hafnia_less_silica_eV": -0.035, "slab_gap_eV": 3.038, "highest_filled_state_shares": {"O": 0.95, "Si": 0.0, "Hf": 0.03, "Ba": 0.01, "In": 0.02}, "lowest_empty_state_shares": {"O": 0.57, "Si": 0.02, "Hf": 0.02, "Ba": 0.07, "In": 0.32}, "threshold_shift_V": -1.068, "largest_force_left_eV_per_angstrom": 0.74, "dopants": {"Ba": {"effective_coordination_number": 4.75, "oxygen_bond_angstrom": 2.671, "share_of_its_oxygens_on_Si": 0.37, "share_of_its_oxygens_on_Hf": 0.58}, "In": {"effective_coordination_number": 4.11, "oxygen_bond_angstrom": 2.078, "share_of_its_oxygens_on_Si": 0.31, "share_of_its_oxygens_on_Hf": 0.54}}, "Si_O_Si_bridges": 44, "oxygens_on_one_Si": 8, "O_O_bonds": 0}, "structure_from_the_learned_potentials": {"cell_angstrom": [10.5, 10.5, 29.0], "elements": "O Si O Si O O Si Si O Si O Si O O O O Si O O O O Si Si O O O Si O O O O O Si O O O O Si O O O O Si O O Si Si Si O O O Si O O Si O O O O O O Si Si O O O O O Si Si Si Si O O O O O Hf O Hf O Hf O O O O Hf O O O Hf O O O Hf Hf O O O O O Hf O O O Hf O O O O O Hf Hf Hf Hf Hf Hf O O Hf O O O O Hf Hf O Hf O O Hf O Hf O O O O Hf Hf Hf O O O O O O O O O Ba In O In Ba O Ba In Ba In O O O", "tags": "110001111000001110101000011001101010100010010100000011001001111111111100121211121111221212211211111221221222122112122122212212122222111122121211111111111111111111", "positions_angstrom": [[2.554, 0.325, 12.7], [6.87, 2.559, 11.021], [5.775, 4.204, 5.358], [0.482, 7.724, 6.001], [7.397, 4.171, 7.368], [2.851, 3.787, 9.815], [5.416, 0.04, 10.547], [3.357, 9.446, 12.408], [6.424, 3.753, 11.985], [7.151, 4.893, 5.921], [1.87, 5.605, 8.237], [2.647, 4.184, 8.247], [4.549, 8.046, 6.259], [10.038, 4.964, 7.233], [7.002, 2.802, 9.451], [9.369, 5.53, 12.299], [5.942, 7.03, 9.656], [0.224, 9.252, 5.457], [7.432, 7.729, 9.635], [6.677, 8.81, 7.372], [5.701, 1.469, 11.244], [1.114, 0.074, 5.91], [10.056, 5.0, 5.602], [2.691, 8.866, 8.162], [0.391, 0.531, 7.278], [1.393, 5.176, 11.598], [2.673, 4.193, 11.379], [0.072, 7.45, 7.577], [1.223, 1.496, 5.128], [10.18, 5.976, 9.746], [0.282, 1.342, 11.988], [8.544, 4.627, 5.097], [3.433, 9.024, 9.601], [0.797, 4.043, 5.121], [2.441, 2.885, 12.272], [3.434, 2.932, 5.413], [6.773, 10.166, 9.713], [5.918, 7.465, 6.89], [4.088, 4.281, 7.512], [10.306, 6.548, 5.119], [6.03, 5.988, 13.356], [8.363, 1.619, 7.463], [0.286, 5.98, 8.257], [10.087, 3.545, 10.654], [2.669, 10.062, 5.963], [7.217, 3.227, 16.388], [9.507, 0.617, 8.085], [7.537, 9.067, 8.718], [5.611, 6.534, 8.182], [2.092, 7.518, 5.949], [8.942, 9.605, 8.19], [4.738, 3.371, 6.315], [8.258, 1.924, 11.596], [9.823, 1.156, 9.574], [7.131, 2.637, 7.852], [1.788, 3.089, 7.375], [3.908, 0.194, 18.079], [5.706, 2.26, 7.086], [6.842, 6.506, 5.953], [7.019, 2.688, 17.964], [4.128, 0.013, 9.564], [9.762, 1.992, 10.937], [5.582, 5.142, 12.084], [6.031, 5.871, 10.715], [3.977, 4.916, 12.01], [4.712, 8.05, 9.879], [4.932, 9.739, 11.914], [2.618, 8.869, 11.012], [1.63, 1.634, 12.899], [10.327, 5.096, 11.103], [1.808, 2.898, 5.737], [3.081, 8.616, 6.597], [2.098, 7.967, 20.02], [2.08, 9.012, 23.899], [8.999, 2.719, 19.817], [5.581, 9.01, 23.895], [3.836, 8.147, 18.18], [0.332, 6.875, 19.76], [9.051, 7.983, 19.952], [3.832, 2.612, 23.461], [0.373, 0.236, 18.284], [3.828, 1.516, 19.711], [7.828, 8.716, 13.794], [7.306, 0.054, 18.385], [3.834, 4.082, 22.07], [7.333, 4.081, 22.079], [5.549, 4.191, 18.633], [2.09, 6.569, 23.843], [5.504, 0.171, 20.184], [0.33, 4.085, 22.082], [7.33, 2.608, 23.465], [5.635, 7.964, 19.965], [9.011, 9.61, 16.477], [9.08, 6.568, 23.85], [3.841, 6.846, 19.785], [0.343, 1.624, 19.717], [0.354, 8.224, 18.22], [8.802, 6.518, 15.212], [2.153, 0.196, 20.164], [2.084, 3.761, 23.891], [7.335, 1.356, 21.879], [5.624, 9.337, 18.459], [3.839, 6.61, 21.885], [0.323, 1.359, 21.884], [0.387, 3.022, 18.142], [5.584, 5.199, 22.367], [0.328, 9.33, 22.085], [7.334, 6.608, 21.888], [5.531, 5.462, 20.267], [3.829, 9.33, 22.078], [9.079, 3.759, 23.899], [9.2, 4.261, 18.52], [2.069, 4.209, 18.466], [3.832, 7.861, 23.472], [2.047, 9.362, 18.484], [0.33, 7.864, 23.478], [9.081, 5.2, 22.375], [5.621, 9.089, 16.232], [5.582, 1.316, 23.831], [7.331, 7.86, 23.475], [3.83, 1.355, 21.879], [9.104, 0.246, 20.215], [7.333, 9.328, 22.081], [5.582, 6.566, 23.844], [9.161, 9.482, 18.485], [0.329, 2.612, 23.469], [5.556, 2.713, 20.019], [5.582, 10.444, 22.362], [0.333, 6.611, 21.893], [9.079, 9.011, 23.903], [2.079, 10.447, 22.368], [5.578, 3.758, 23.892], [7.363, 6.814, 19.771], [1.143, 1.848, 14.392], [3.831, 2.919, 18.094], [9.153, 5.478, 20.234], [2.079, 1.32, 23.836], [9.079, 10.448, 22.369], [7.291, 1.508, 19.745], [2.084, 5.201, 22.369], [5.761, 4.104, 16.364], [9.077, 1.317, 23.842], [2.396, 4.418, 16.239], [2.092, 5.44, 20.167], [3.387, 8.664, 13.799], [2.15, 9.229, 16.383], [4.371, 1.394, 14.955], [7.405, 2.251, 15.179], [7.32, 8.018, 18.037], [10.494, 4.288, 14.98], [8.013, 6.721, 13.328], [2.126, 2.725, 19.927], [7.685, 8.148, 15.913], [0.247, 9.77, 14.824], [3.906, 5.474, 18.261], [6.616, 0.438, 13.852], [3.878, 3.038, 15.965], [3.862, 6.8, 15.836], [3.836, 10.154, 15.813], [8.618, 4.048, 16.574], [0.347, 5.504, 18.217], [7.313, 5.274, 18.47]]}, "structure_after_r2SCAN": {"cell_angstrom": [10.5, 10.5, 29.0], "elements": "O Si O Si O O Si Si O Si O Si O O O O Si O O O O Si Si O O O Si O O O O O Si O O O O Si O O O O Si O O Si Si Si O O O Si O O Si O O O O O O Si Si O O O O O Si Si Si Si O O O O O Hf O Hf O Hf O O O O Hf O O O Hf O O O Hf Hf O O O O O Hf O O O Hf O O O O O Hf Hf Hf Hf Hf Hf O O Hf O O O O Hf Hf O Hf O O Hf O Hf O O O O Hf Hf Hf O O O O O O O O O Ba In O In Ba O Ba In Ba In O O O", "tags": "110001111000001110101000011001101010100010010100000011001001111111111100121211121111221212211211111221221222122112122122212212122222111122121211111111111111111111", "positions_angstrom": [[2.544, 0.134, 12.984], [6.962, 2.536, 10.994], [5.775, 4.204, 5.358], [0.482, 7.724, 6.001], [7.397, 4.171, 7.368], [2.927, 3.735, 9.76], [5.404, 0.113, 10.507], [3.46, 9.387, 12.461], [6.63, 3.802, 11.9], [7.151, 4.893, 5.921], [1.87, 5.605, 8.237], [2.647, 4.184, 8.247], [4.549, 8.046, 6.259], [10.038, 4.964, 7.233], [7.087, 2.817, 9.436], [9.452, 5.366, 12.237], [5.915, 7.056, 9.665], [0.224, 9.252, 5.457], [7.417, 7.732, 9.636], [6.677, 8.81, 7.372], [5.72, 1.542, 11.187], [1.114, 0.074, 5.91], [10.056, 5.0, 5.602], [2.691, 8.866, 8.162], [0.391, 0.531, 7.278], [1.489, 4.976, 11.616], [2.739, 3.975, 11.346], [0.072, 7.45, 7.577], [1.223, 1.496, 5.128], [10.26, 5.905, 9.767], [0.33, 1.168, 11.957], [8.544, 4.627, 5.097], [3.429, 9.083, 9.602], [0.797, 4.043, 5.121], [2.563, 2.541, 12.013], [3.434, 2.932, 5.413], [6.768, 10.19, 9.691], [5.918, 7.465, 6.89], [4.088, 4.281, 7.512], [10.306, 6.548, 5.119], [6.019, 5.707, 13.476], [8.363, 1.619, 7.463], [0.286, 5.98, 8.257], [10.203, 3.424, 10.593], [2.669, 10.062, 5.963], [8.059, 2.123, 16.559], [9.507, 0.617, 8.085], [7.537, 9.067, 8.718], [5.611, 6.534, 8.182], [2.092, 7.518, 5.949], [8.942, 9.605, 8.19], [4.738, 3.371, 6.315], [8.322, 1.842, 11.565], [9.858, 1.085, 9.568], [7.131, 2.637, 7.852], [1.788, 3.089, 7.375], [4.608, -0.848, 18.311], [5.706, 2.26, 7.086], [6.842, 6.506, 5.953], [7.965, 1.733, 18.183], [4.109, 0.082, 9.532], [9.846, 1.898, 10.937], [5.594, 5.045, 12.089], [5.915, 5.975, 10.809], [4.044, 4.634, 12.035], [4.73, 8.131, 9.813], [4.977, 9.815, 11.874], [2.673, 8.918, 11.042], [1.661, 1.507, 12.87], [10.433, 4.962, 11.087], [1.808, 2.898, 5.737], [3.081, 8.616, 6.597], [2.807, 6.9, 20.158], [2.811, 7.928, 24.044], [9.764, 1.642, 20.024], [6.311, 7.925, 24.039], [4.497, 7.075, 18.294], [1.062, 5.79, 19.888], [9.774, 6.883, 20.115], [4.562, 1.528, 23.606], [1.066, -0.802, 18.469], [4.556, 0.452, 19.881], [7.942, 8.203, 13.924], [7.98, -0.945, 18.487], [4.564, 2.998, 22.215], [8.063, 2.996, 22.224], [6.321, 3.132, 18.817], [2.82, 5.484, 23.988], [6.247, -0.895, 20.353], [1.061, 3.0, 22.227], [8.061, 1.523, 23.61], [6.313, 6.905, 20.087], [9.836, 8.655, 16.657], [9.811, 5.484, 23.995], [4.538, 5.792, 19.933], [1.083, 0.559, 19.917], [1.066, 7.155, 18.365], [8.765, 5.755, 15.298], [2.852, -0.864, 20.32], [2.815, 2.676, 24.035], [8.065, 0.271, 22.024], [6.276, 8.334, 18.622], [4.57, 5.526, 22.029], [1.054, 0.274, 22.029], [1.094, 1.899, 18.243], [6.314, 4.115, 22.512], [1.059, 8.246, 22.23], [8.064, 5.524, 22.033], [6.283, 4.389, 20.422], [4.56, 8.246, 22.223], [9.809, 2.675, 24.043], [9.874, 3.149, 18.679], [2.784, 3.138, 18.574], [4.563, 6.777, 23.616], [2.774, 8.334, 18.592], [1.061, 6.779, 23.623], [9.811, 4.116, 22.519], [6.144, 8.09, 16.418], [6.312, 0.232, 23.976], [8.061, 6.776, 23.62], [4.56, 0.271, 22.024], [9.805, -0.854, 20.352], [8.063, 8.243, 22.225], [6.313, 5.482, 23.989], [9.848, 8.365, 18.649], [1.06, 1.528, 23.614], [6.326, 1.638, 20.151], [6.312, 9.36, 22.506], [1.063, 5.526, 22.038], [9.809, 7.927, 24.048], [2.81, 9.363, 22.512], [6.309, 2.674, 24.036], [8.061, 5.784, 19.905], [1.21, 2.088, 14.263], [4.595, 1.858, 18.257], [9.887, 4.374, 20.352], [2.81, 0.236, 23.98], [9.81, 9.363, 22.513], [8.045, 0.422, 19.912], [2.814, 4.116, 22.513], [6.579, 2.955, 16.485], [9.807, 0.233, 23.986], [3.177, 3.39, 16.455], [2.8, 4.364, 20.268], [3.741, 8.415, 13.671], [2.711, 8.565, 16.531], [4.988, 0.425, 14.99], [8.252, 0.886, 15.579], [8.025, 7.061, 18.192], [11.092, 4.431, 15.443], [8.09, 6.238, 13.444], [2.847, 1.669, 20.044], [8.214, 7.661, 15.991], [0.828, 10.599, 16.019], [4.705, 4.405, 18.425], [7.19, -0.02, 13.534], [4.654, 1.992, 16.158], [4.994, 5.608, 16.16], [4.438, 9.046, 15.599], [9.409, 3.045, 16.612], [1.043, 4.422, 18.29], [8.037, 4.266, 18.578]]}, "run_times": ["melt and quench of 2 cells with the learned potential PET-MAD, 64 runs (162 atoms): 2,210 to 11,181 s each on 4 vCPUs (AMD EPYC, Intel Xeon).", "r²SCAN relaxation, 127 runs (162 atoms): 112 to 1,257 s each on 16 vCPUs (AMD EPYC, Intel Xeon).", "HSE06 single point, 4 runs (162 atoms): 539 to 985 s each on 16 vCPUs (AMD EPYC, Intel Xeon)."]}